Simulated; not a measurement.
{"material": "amorphous As₁₅Ge₉Te₅₆S₂₀", "nominal_atomic_percent": {"As": 15.0, "Ge": 9.0, "S": 20.0, "Te": 56.0}, "how_its_cells_were_made": "A learned potential (a NEP) cooled 6 melts of about 100 atoms (starting temperature 1200 K) at 0.7 K/ps, under 0.3 GPa, and another, PET-MAD, annealed them. VASP, in r²SCAN+rVV10 without spin, then relaxed each glass's atoms and volume at 0 K. The melts were cooled under a load, which was chosen to bring six trial glasses near their measured densities. So fast a quench leaves more disorder than a real glass has, and the composition may really crystallise or unmix.", "cell": "Number 6 of 6. One cell's values scatter about the glass's.", "atoms_in_the_cell": {"As": 16, "Ge": 9, "S": 20, "Te": 57}, "structure": {"method": "A learned potential's quench, last relaxed in r²SCAN+rVV10 by our DFT code.", "cubic_cell_side_angstrom": 14.969, "positions_angstrom": {"As": [[7.63, 1.3, 11.35], [13.0, 8.7, 2.25], [9.5, 10.61, 6.81], [7.37, 11.83, 2.14], [1.07, 4.4, 6.09], [11.69, 6.1, 14.77], [10.25, 4.64, 12.32], [2.77, 1.7, 8.07], [1.65, 11.95, 1.36], [4.63, 2.17, 14.92], [11.92, 13.62, 7.98], [13.85, 12.78, 13.89], [14.7, 0.19, 9.23], [4.84, 12.59, 4.64], [5.04, 12.71, 2.17], [11.36, 9.97, 0.83]], "Ge": [[8.62, 9.52, 10.75], [11.51, 8.08, 4.91], [14.4, 11.86, 10.05], [3.74, 6.9, 9.68], [7.18, 6.74, 9.11], [5.92, 7.91, 12.1], [8.32, 9.19, 14.26], [8.08, 12.67, 9.35], [2.92, 12.54, 10.92]], "S": [[12.57, 0.69, 8.53], [13.06, 10.16, 9.55], [3.72, 7.8, 11.79], [6.94, 6.1, 11.24], [5.35, 7.85, 8.44], [1.38, 10.9, 10.58], [12.55, 9.93, 4.11], [14.77, 13.07, 8.16], [9.63, 11.5, 10.5], [13.48, 13.28, 11.42], [6.48, 9.9, 11.21], [11.8, 6.87, 3.05], [9.61, 8.64, 12.51], [9.54, 5.31, 14.29], [8.98, 8.13, 9.02], [4.08, 4.71, 9.95], [12.12, 5.91, 12.55], [6.5, 7.8, 14.26], [9.62, 8.46, 0.95], [0.6, 1.33, 7.45]], "Te": [[6.34, 9.34, 2.76], [1.91, 3.79, 9.44], [7.66, 11.69, 14.48], [7.05, 3.17, 14.67], [4.62, 9.99, 5.24], [11.72, 2.42, 13.27], [4.07, 11.66, 13.11], [0.4, 4.15, 3.53], [11.23, 13.09, 13.92], [5.78, 0.23, 2.72], [6.99, 11.2, 7.5], [11.91, 1.92, 5.17], [8.25, 0.8, 13.96], [1.22, 4.32, 14.42], [8.43, 2.82, 2.87], [9.25, 12.85, 5.4], [9.01, 1.74, 5.36], [14.02, 12.09, 1.85], [11.93, 13.55, 5.25], [10.76, 4.31, 8.5], [4.22, 12.83, 8.62], [6.35, 13.94, 10.86], [13.91, 2.61, 11.45], [8.27, 5.6, 3.35], [13.72, 9.95, 7.2], [11.56, 4.61, 5.89], [10.03, 0.62, 10.74], [1.57, 7.68, 8.44], [4.32, 5.69, 2.04], [14.84, 1.48, 3.51], [2.12, 0.08, 14.13], [9.38, 14.67, 8.12], [2.25, 6.77, 5.94], [6.53, 2.38, 8.53], [1.62, 10.75, 13.99], [8.62, 14.71, 2.0], [11.3, 13.74, 1.66], [6.07, 1.12, 6.08], [3.34, 2.98, 5.86], [13.24, 4.71, 9.78], [5.76, 5.91, 4.41], [8.94, 8.53, 5.27], [2.62, 11.13, 7.07], [12.9, 9.69, 13.63], [3.89, 2.92, 2.4], [4.05, 8.93, 1.19], [1.93, 9.72, 2.74], [12.57, 3.7, 0.59], [7.66, 4.75, 7.44], [2.19, 0.1, 2.52], [2.26, 13.2, 4.88], [14.39, 0.38, 14.34], [2.47, 0.12, 11.34], [13.13, 7.24, 6.8], [3.8, 4.16, 13.46], [1.38, 6.76, 0.81], [14.49, 7.4, 13.69]]}}, "density": {"method": "The volume that VASP's r²SCAN+rVV10 gave after the learned potential's quench.", "known_error": "It was about 4% under the measured density in 32 chalcogenide glasses and films.", "g_per_cm3": 4.84}, "thermal_conductivity": {"method": "Calculated by the harmonic theory of Allen and Feldman, in r²SCAN+rVV10 without spin, by our plane-wave PAW DFT code. That relaxed the cell's atoms again at its volume, to 0.003 eV/Å, and found its force constants by perturbation theory, at 300 eV and Γ. They were interpolated to 4×4×4 wavevectors. The long-ranged forces of the Born charges are left out in this cell, where the filled and empty levels at that k-point, which may be a defect's, lie within 0.5 eV, and the levels there are smeared by 0.05 eV. A mode's diffusivity sums its couplings to the others by the heat flux, and we gave that sum's delta function a Gaussian's standard deviation of 0.33 meV, which is four spacings of the lower half of the modes. The modes have Bose–Einstein statistics, and the structure is frozen at every temperature. Anharmonicity, the long free paths of sound waves, any electrons' heat and a film's interfaces are left out.", "known_error": "It usually reads low, and it failed its check on changes. For about 35 chalcogenide glasses and films at room temperature, it gave a median of about 0.75 of the measured value, and 0.6 to 1.15 for eight in ten. Most bulk selenides read about 0.7, as did Ge₂Sb₂Te₅, the best-measured film, while one laboratory's films and two Te-rich glasses mostly read high. It followed the changes among bulk Ge–Ga–Se glasses, but among like tellurides it did worse than assuming none. Other temperatures are unchecked, and many such glasses soften or crystallise below 600 K.", "cautions": ["Some of these results are doubtful; see the notes after them."], "at_300_k_w_per_m_k": 0.139, "along_x_y_and_z_at_300_k_w_per_m_k": [0.149, 0.127, 0.141], "by_temperature_w_per_m_k": {"100 K": 0.131, "150 K": 0.136, "200 K": 0.138, "250 K": 0.139, "300 K": 0.139, "400 K": 0.14, "500 K": 0.14, "600 K": 0.14}, "notes_on_the_results": {"cautions": ["In this cell, some interpolated modes away from Γ are imaginary, and are left out."]}}, "run_times": ["r²SCAN+rVV10 relaxation, perturbation theory and Allen–Feldman sums in our DFT code (102 atoms): 2,469 s on 16 vCPUs (AMD EPYC)."]}